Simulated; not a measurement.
{"formula": "SiC", "crystal": "3C-SiC", "space_group": "F-43m", "property": "how much a point defect lowers the lattice thermal conductivity", "of": {"defect": "Na on Si's site", "site": "4a (0, 0, 0)", "charge": 0, "unpaired_electrons": 3, "guest's_distance_from_that_site_in_r²SCAN_Å": 0.02, "masses_amu": {"Na": 23.0, "Si": 28.1}, "1e20_per_cm3_as_percent_of_the_atoms": 0.1}, "series": ["Defects on Si's site in 3C-SiC, at a charge of 0, as scatterers of heat", "Na on Si's site in 3C-SiC, at each charge, as a scatterer of heat", "Na on Si's site in different crystals, at a charge of 0, as a scatterer of heat"], "method": {"programs": "VASP 6.6.1 for the forces, phono3py 4.13 for three-phonon scattering and the Boltzmann equation, FourPhonon 1.3 for four-phonon scattering, and our own scripts for the sum over the three lowest branches, isotope scattering (by Tamura's formula), relaxations, force constants and T-matrix", "steps": ["The defect's spin and starting structure were taken from a separate search of ours in VASP, among several structures. By that search's energies in r²SCAN, set against HSE06's band edges, this is its stable charge for Fermi levels from 0.79 to 1.81 eV above the valence-band top, in a gap of 2.23 eV.", "It was relaxed in r²SCAN in supercells of 64 and 216 sites, and from r²SCAN's structure in HSE06 and in PBEsol in 64, each at that method's own lattice constants, with its spin held. Since one k-point can distort a defect in the small supercell, r²SCAN relaxed it there with 4 symmetric ones, and the force that one alone then leaves was taken out of the other two methods' relaxations. Its distances and stretching constants are given for the large supercell in r²SCAN, and for the small one in the other two. ", "In each of those, force constants were calculated for the guest and its first neighbours, and for any far-moved or spin-bearing atoms and their neighbours, by moves of ±0.02 Å, with symmetry used for equivalent atoms. In r²SCAN's small supercell that was done for the nearest 17 atoms, out to about the second neighbours, and every method takes the outer ones' part from there. HSE06 and PBEsol take the change from the small supercell to the large one from r²SCAN. Further out, to about 8 Å, the change in the force constants comes from the defect's strain and the pure crystal's third-order constants.", "Each phonon's rate of scattering is the T-matrix's, which holds to all orders for one defect in an endless crystal (after Mingo and others, 2010). It's averaged over the defect's orientations, multiplied by the concentration, and added to the phonon's other rates. A rate that is given for a frequency is a weighted mean over the phonons within about 12% of it, each scaled to it as the fourth power (or within about 20% and as the square, for the pure crystal's). So near a sharp resonance it can be far from the rate at that very frequency. Mass and bonds interfere, so their separate parts don't add up to the whole. A resonance here is a frequency at which one scattering channel's phase shift rises through an odd multiple of π/2, where that channel scatters as strongly as it can. It may be sharp or very broad, and is counted only if the shift goes on by at least 0.1π before it falls back. The shifts are found with the crystal's spectrum smoothed over about 0.2% of its highest frequency, so a resonance that needs a sharper feature of that spectrum, such as a flat band's edge, isn't counted. In 200 tests on coarser grids of frequencies and wavevectors, 96% gave the same result within 3%. In the others the lowest resonance moved by up to 60%, or was found on only one grid.", "The pure crystal was relaxed in each method, at 0 K and with no thermal expansion. HSE06's was relaxed in r²SCAN with the hybrid's change in the forces and stress added, as found in a supercell of 64 atoms.", "Its harmonic force constants come from moving each atom by ±0.02 Å, in r²SCAN in a supercell of 216 atoms. HSE06's and PBEsol's are those, plus the method's own difference from r²SCAN in 64 atoms. Each supercell has one k-point, away from Γ, and a cutoff of 420 eV. The dipoles' long-range part has VASP's Born charges in PBEsol, and the electronic permittivity in r²SCAN from our DFT code. It's multiplied by 1.02 in HSE06 and 0.92 in PBEsol, as fitted to their distant force constants.", "Its third- and fourth-order constants were fitted to the forces in small, randomly shaken supercells, in r²SCAN and in PBEsol. HSE06 has no fit of its own. It takes r²SCAN's, with the third order multiplied by 1.02, the ratio of the two methods' cubic forces in one shaken supercell.", "The conductivity is the lattice's alone, with three-phonon, four-phonon and natural isotope scattering, and is a mean over directions unless one is named. Relaxation times were summed over a mesh of 29,791 wavevectors, except in the three lowest branches, which our own script summed over 6,000 distinct ones that crowd towards Γ. There the three- and four-phonon rates are interpolated, with the three-phonon ones near Γ calculated on meshes two and four times as fine. For longer waves than were calculated, both are taken to fall as the square of the frequency. What the full solution of the Boltzmann equation adds to the relaxation times' result was taken from a mesh of 9,261 wavevectors, and the tunnelling between branches was added."], "known_error": "This method missed our pass mark against measurements at 300 K. For 11 impurities that give few free carriers, r²SCAN's added thermal resistivity is typically off by a factor of 1.6, either way, where the mark was 1.5. The worst three are off by 2.5 to 3, and the conductivity itself typically by 22%. Of 21 pairs of their samples that differ clearly, 15 are in the right order. A twelfth impurity gave no result. The change in the force constants is cut off beyond the nearest atoms, in every method alike. Against r²SCAN's own forces for a frozen sound wave, on ten dopants, that put the bonds' part of the scattering off by about 10% in the middle of the acoustic band, and by a typical factor of 1.5 (2.7 at worst) at the lowest frequencies tested, either way. Against published calculations of 12 defects, r²SCAN's added resistivity is within 40% for nine. For three shallow dopants it's about two to four times smaller than theirs, which we haven't explained."}, "results": {"r²SCAN": {"mean_conductivity_at_300_K_W_per_m_K": {"pure": 477, "1e17 per cm³": 475, "1e18 per cm³": 457, "1e19 per cm³": 370, "1e20 per cm³": 198, "1e21 per cm³": 66.2}, "defects_per_cm3_that_lower_it_by": {"a tenth": 2.9e+18, "half": 6e+19}, "with_1e20_defects_per_cm3": {"fall_at_300_K_percent": 58, "added_thermal_resistivity_at_300_K_m_K_per_kW": 2.9, "conductivity_at_300_K_with_part_of_the_scattering_W_per_m_K": {"the change of mass alone": 462, "the change of the bonds alone": 195}, "other_conductivities_W_per_m_K": {"at 200 K": {"pure": 921, "with_defects": 286}, "at 400 K": {"pure": 317, "with_defects": 156}, "at 600 K": {"pure": 190, "with_defects": 111}, "with boundaries that limit free paths to 20 nm, at 300 K": {"pure": 37.9, "with_defects": 28.4}, "with boundaries that limit free paths to 100 nm, at 300 K": {"pure": 115, "with_defects": 59.9}, "with boundaries that limit free paths to 1000 nm, at 300 K": {"pure": 282, "with_defects": 102}}, "below_which_half_of_the_heat_is_carried_by_relaxation_times_at_300_K": {"frequency_THz": {"pure": 5.7}, "free_path_nm": {"pure": 470}}, "mean_scattering_rates_of_phonons_at_300_K_per_ns": {"2 THz": {"by_the_defects": 0.53, "by_their_mass_alone": 0.0022, "by_their_bonds_alone": 0.54, "in_the_pure_crystal": 1.9}, "3 THz": {"by_the_defects": 3.5, "by_their_mass_alone": 0.012, "by_their_bonds_alone": 3.9, "in_the_pure_crystal": 9.2}, "4 THz": {"by_the_defects": 22, "by_their_mass_alone": 0.04, "by_their_bonds_alone": 36, "in_the_pure_crystal": 8.1}, "6 THz": {"by_the_defects": 200, "by_their_mass_alone": 0.25, "by_their_bonds_alone": 110, "in_the_pure_crystal": 25}, "8 THz": {"by_the_defects": 120, "by_their_mass_alone": 1.3, "by_their_bonds_alone": 120, "in_the_pure_crystal": 28}, "12 THz": {"by_the_defects": 100, "by_their_mass_alone": 9.0, "by_their_bonds_alone": 110, "in_the_pure_crystal": 100}}}, "lowest_resonance": {"frequency_THz": 5.2}, "the_guest's_neighbours": [{"to": "4 C", "distance_Å": 2.2, "stretching_constant_eV_per_Å2": 5.4}], "Si's_neighbours_in_the_pure_crystal": [{"to": "4 C", "distance_Å": 1.89, "stretching_constant_eV_per_Å2": 10.0}], "principal_stiffnesses_against_moving_that_atom_alone_eV_per_Å2": {"Na": [8.0, 8.0, 8.1], "Si in the pure crystal": [26.3, 26.3, 26.3]}}, "HSE06": {"mean_conductivity_at_300_K_W_per_m_K": {"pure": 517, "1e17 per cm³": 514, "1e18 per cm³": 492, "1e19 per cm³": 391, "1e20 per cm³": 203, "1e21 per cm³": 65.4}, "defects_per_cm3_that_lower_it_by": {"a tenth": 2.5e+18, "half": 5.1e+19}, "with_1e20_defects_per_cm3": {"fall_at_300_K_percent": 61, "added_thermal_resistivity_at_300_K_m_K_per_kW": 3.0, "conductivity_at_300_K_with_part_of_the_scattering_W_per_m_K": {"the change of mass alone": 499, "the change of the bonds alone": 199}, "other_conductivities_W_per_m_K": {"at 200 K": {"pure": 986, "with_defects": 287}, "at 400 K": {"pure": 344, "with_defects": 160}, "at 600 K": {"pure": 207, "with_defects": 116}, "with boundaries that limit free paths to 20 nm, at 300 K": {"pure": 39.1, "with_defects": 29.1}, "with boundaries that limit free paths to 100 nm, at 300 K": {"pure": 121, "with_defects": 61.6}, "with boundaries that limit free paths to 1000 nm, at 300 K": {"pure": 305, "with_defects": 104}}, "below_which_half_of_the_heat_is_carried_by_relaxation_times_at_300_K": {"frequency_THz": {"pure": 5.8}, "free_path_nm": {"pure": 510}}, "mean_scattering_rates_of_phonons_at_300_K_per_ns": {"2 THz": {"by_the_defects": 0.57, "by_their_mass_alone": 0.0022, "by_their_bonds_alone": 0.59, "in_the_pure_crystal": 1.9}, "3 THz": {"by_the_defects": 3.8, "by_their_mass_alone": 0.012, "by_their_bonds_alone": 4.3, "in_the_pure_crystal": 8.5}, "4 THz": {"by_the_defects": 26, "by_their_mass_alone": 0.04, "by_their_bonds_alone": 43, "in_the_pure_crystal": 7.4}, "6 THz": {"by_the_defects": 170, "by_their_mass_alone": 0.25, "by_their_bonds_alone": 100, "in_the_pure_crystal": 22}, "8 THz": {"by_the_defects": 120, "by_their_mass_alone": 1.3, "by_their_bonds_alone": 120, "in_the_pure_crystal": 28}, "12 THz": {"by_the_defects": 110, "by_their_mass_alone": 8.7, "by_their_bonds_alone": 120, "in_the_pure_crystal": 91}}}, "lowest_resonance": {"frequency_THz": 5.2}, "the_guest's_neighbours": [{"to": "4 C", "distance_Å": 2.19, "stretching_constant_eV_per_Å2": 5.6}], "Si's_neighbours_in_the_pure_crystal": [{"to": "4 C", "distance_Å": 1.88, "stretching_constant_eV_per_Å2": 10.5}], "principal_stiffnesses_against_moving_that_atom_alone_eV_per_Å2": {"Na": [7.9, 7.9, 7.9], "Si in the pure crystal": [27.0, 27.0, 27.0]}}, "PBEsol": {"mean_conductivity_at_300_K_W_per_m_K": {"pure": 463, "1e17 per cm³": 460, "1e18 per cm³": 442, "1e19 per cm³": 353, "1e20 per cm³": 184, "1e21 per cm³": 61.7}, "defects_per_cm3_that_lower_it_by": {"a tenth": 2.7e+18, "half": 5.3e+19}, "with_1e20_defects_per_cm3": {"fall_at_300_K_percent": 60, "added_thermal_resistivity_at_300_K_m_K_per_kW": 3.3, "conductivity_at_300_K_with_part_of_the_scattering_W_per_m_K": {"the change of mass alone": 447, "the change of the bonds alone": 181}, "other_conductivities_W_per_m_K": {"at 200 K": {"pure": 892, "with_defects": 268}, "at 400 K": {"pure": 306, "with_defects": 144}, "at 600 K": {"pure": 182, "with_defects": 103}, "with boundaries that limit free paths to 20 nm, at 300 K": {"pure": 37.5, "with_defects": 27.7}, "with boundaries that limit free paths to 100 nm, at 300 K": {"pure": 113, "with_defects": 57.8}, "with boundaries that limit free paths to 1000 nm, at 300 K": {"pure": 279, "with_defects": 97.8}}, "below_which_half_of_the_heat_is_carried_by_relaxation_times_at_300_K": {"frequency_THz": {"pure": 5.5}, "free_path_nm": {"pure": 510}}, "mean_scattering_rates_of_phonons_at_300_K_per_ns": {"2 THz": {"by_the_defects": 0.62, "by_their_mass_alone": 0.0025, "by_their_bonds_alone": 0.64, "in_the_pure_crystal": 2.6}, "3 THz": {"by_the_defects": 4.1, "by_their_mass_alone": 0.013, "by_their_bonds_alone": 4.6, "in_the_pure_crystal": 8.7}, "4 THz": {"by_the_defects": 26, "by_their_mass_alone": 0.047, "by_their_bonds_alone": 44, "in_the_pure_crystal": 7.2}, "6 THz": {"by_the_defects": 160, "by_their_mass_alone": 0.31, "by_their_bonds_alone": 100, "in_the_pure_crystal": 25}, "8 THz": {"by_the_defects": 130, "by_their_mass_alone": 1.7, "by_their_bonds_alone": 130, "in_the_pure_crystal": 32}, "12 THz": {"by_the_defects": 120, "by_their_mass_alone": 7.7, "by_their_bonds_alone": 130, "in_the_pure_crystal": 100}}}, "lowest_resonance": {"frequency_THz": 5.1}, "the_guest's_neighbours": [{"to": "4 C", "distance_Å": 2.2, "stretching_constant_eV_per_Å2": 5.2}], "Si's_neighbours_in_the_pure_crystal": [{"to": "4 C", "distance_Å": 1.89, "stretching_constant_eV_per_Å2": 10.1}], "principal_stiffnesses_against_moving_that_atom_alone_eV_per_Å2": {"Na": [7.4, 7.5, 7.5], "Si in the pure crystal": [25.2, 25.2, 25.2]}}}, "agreement": "At 300 K, 1e20 of these defects per cm³ lower the mean conductivity by 58% in r²SCAN, 61% in HSE06 and 60% in PBEsol. So the methods agree closely on the added resistivity, whose largest value is 1.11 times the smallest. Beside that of the Si that it replaces, the guest's mean stiffness is 69% lower in r²SCAN, 71% lower in HSE06 and 70% lower in PBEsol. In every method the change of the bonds alone scatters more than that of mass. The lowest resonance is at 5.2 THz in r²SCAN, 5.2 THz in HSE06 and 5.1 THz in PBEsol.", "structure": {"host": {"cell_in_Å": {"r²SCAN": {"a": 4.354}, "HSE06": {"a": 4.344}, "PBEsol": {"a": 4.358}}, "sites_in_r²SCAN": [["Si", "4a", 0.0, 0.0, 0.0], ["C", "4c", 0.25, 0.25, 0.25]], "starting_structure": "a measured one from the Crystallography Open Database"}, "the_guest's_place_in_r²SCAN_as_fractions_of_the_cell": [0.997, 0.997, 0.003], "nearby_atoms_in_r²SCAN_in_Å_from_the_guest_with_x_along_a_and_y_in_the_plane_of_a_and_b": [["Na", 0.0, 0.0, 0.0], ["C", -1.27, -1.27, 1.27], ["C", 1.28, 1.28, 1.26], ["C", -1.26, 1.28, -1.28], ["C", 1.28, -1.26, -1.28], ["Si", -2.2, -2.2, -0.02], ["Si", 0.02, -2.2, 2.2], ["Si", -2.2, 0.02, 2.2], ["Si", -2.19, 0.01, -2.22], ["Si", 2.22, 0.01, 2.19], ["Si", 2.22, -2.19, -0.01], ["Si", 0.01, -2.19, -2.22], ["Si", -2.19, 2.22, -0.01], ["Si", 0.01, 2.22, 2.19], ["Si", 2.22, 2.22, -0.01], ["Si", 0.01, 2.22, -2.22], ["Si", 2.22, 0.01, -2.22]]}, "notes": {"on all the methods": ["These values are for this defect alone, spread at random, with no clusters or precipitates. The higher concentrations may be far more than the crystal can dissolve.", "Scattering by the defect's spin, or by its hopping between equivalent distortions, is left out.", "Spin–orbit coupling is left out.", "In r²SCAN, the added resistivity at 1e20 per cm³ changes by 5.4% without the finest mesh of wavevectors, by relaxation times, and by 17% if the second neighbours' own force constants come from the strain alone. So the change in the bonds reaches far, and some of it probably lies beyond the atoms that were moved.", "In the small supercell, one k-point leaves a force of up to 0.23 eV/Å in r²SCAN on the structure that was relaxed with several. So the defect feels its periodic images strongly there, and the other methods' differences from r²SCAN are less sure.", "The pure crystal's own force constants and scattering rates were calculated once beforehand, in 93 core-hours, which the runs below leave out."], "on r²SCAN": ["Left free, it lost some of the symmetry of r²SCAN's structure in the small supercell, but gained under 1 meV by that. The single k-point lacks that symmetry too and is the likely cause, so it was relaxed again with the symmetry held, and that is the structure used."]}, "run_times": ["r²SCAN relaxation in VASP, 5 runs (64 to 216 atoms): 695 to 2,930 s each on 32 vCPUs (AMD EPYC, Intel Xeon).", "r²SCAN relaxation in VASP (64 atoms): 210 s on 16 vCPUs (Intel Xeon).", "r²SCAN force constants in VASP (64 atoms): 1,240 s on 16 vCPUs (Intel Xeon).", "the change in the force constants, and the supercell's stability, 4 runs: 1 to 3 s each on 4 vCPUs (AMD EPYC, Intel Xeon).", "r²SCAN force constants in VASP, 3 runs (216 atoms): 1,506 to 3,044 s each on 32 vCPUs (AMD EPYC, Intel Xeon).", "the T-matrix, and the Boltzmann equation in phono3py, 3 runs: 296 to 340 s each on 16 vCPUs (AMD EPYC, Intel Xeon).", "the scattering's phase shifts, for any resonances, 3 runs: 76 to 78 s each on 16 vCPUs (AMD EPYC, Intel Xeon).", "HSE06 relaxation in VASP (64 atoms): 479 s on 16 vCPUs (AMD EPYC).", "HSE06 single point, with the orbitals' phases, in VASP (64 atoms): 180 s on 16 vCPUs (Intel Xeon).", "HSE06 force constants in VASP (64 atoms): 1,363 s on 16 vCPUs (AMD EPYC).", "PBEsol relaxation in VASP (64 atoms): 132 s on 16 vCPUs (AMD EPYC).", "PBEsol force constants in VASP (64 atoms): 447 s on 16 vCPUs (AMD EPYC)."]}